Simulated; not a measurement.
{"formula": "MgCdS2", "space_group": "P-4m2", "property": "effective masses", "method": {"name": "r²SCAN without spin–orbit coupling or phonons, as the bare bands' conductivity masses, averaged over each edge's carriers at 300 K", "program": "The DFT code and BoltzTraP2 26.3.1", "known_error": "In our tests against HSE06 with spin–orbit coupling, r²SCAN's mean masses were 8% off for the electrons of 12 semiconductors and 13% off for the holes of nine, which were mostly too light."}, "notes": ["A carrier's mass is the harmonic mean over directions.", "The distance to the next band is the least at one k-point, among the states within 0.1 eV of the edge.", "Spin–orbit coupling splits a degenerate valence top, and can make the holes' density-of-states mass lighter.", "The remaining notes are on the crystal's structure and ground state.", "The gap in r²SCAN is typically 20 to 30% too narrow, by our tests."], "caution": "The crystal's structure or ground state is in some doubt; see the notes after the results.", "structure": {"cell": {"a": 4.086, "c": 5.744}, "sites": [["Mg", "1a", 0, 0, 0], ["Cd", "1c", 0.5, 0.5, 0.5], ["S", "2g", 0, 0.5, 0.2366]], "relaxed_in": "r²SCAN", "starting_structure": "a calculated one from the Alexandria database"}, "values": {"electron_mass_mₑ": 0.24, "electron_masses_by_direction_mₑ": {"in the ab plane": 0.24, "along c": 0.25}, "electron_density_of_states_mass_mₑ": 0.24, "effective_density_of_conduction_states_at_300_K_per_cm3": 2.9e+18, "conduction_bottom_at": "Γ", "distance_to_the_next_conduction_band_eV": 1.51, "hole_mass_mₑ": 1.2, "hole_masses_by_direction_mₑ": {"in the ab plane": 1.1, "along c": 1.4}, "hole_density_of_states_mass_mₑ": 2.3, "effective_density_of_valence_states_at_300_K_per_cm3": 8.7e+19, "valence_top_at": "Γ", "distance_to_the_next_valence_band_eV": 0.0}, "ground_state": {"method": "r²SCAN", "program": "dft", "energy_above_hull_meV_per_atom": 17, "magnetic_order": "none"}, "notes_on_the_results": {"notes": ["Two bands meet at the valence top.", "The remaining notes are on the crystal's structure and ground state.", "Learned potentials relaxed some other structures of this formula and put them higher, and DFT didn't calculate them, so one may still be lower."]}, "run_times": {"this_property": ["r²SCAN single point with band energies, 6 runs (4 atoms, 96 k-points): from 6 s (bands at 256 k-points) to 11 s (bands at 320 k-points) on 4 vCPUs, summing to 47 s.", "BoltzTraP2, band interpolation and Boltzmann transport (4 atoms, 4 bands, 645 irreducible k-points): 24 s on 4 vCPUs (AMD EPYC).", "Together these used 4.7 vCPU-minutes."]}}